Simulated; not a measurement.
{"formula": "Y3Co2Si4", "space_group": "C2/m", "property": "magnetic ground state among collinear orders", "method": {"name": "r²SCAN", "program": "dft", "known_error": "On metals of V to Ni other than oxides and halides in our tests, it told rightly whether a magnet has a net moment or is an antiferromagnet in 82 of 96, made strong magnets' net moments 14% too large on average, and gave moments to 13 of 22 that have no magnetic order. Its competing phases and elements may have used any of our builds. Put on one zero, their energies agreed within 0.13 meV per atom in nine of ten, but about one magnetic run in fifty ended in another state."}, "notes": ["The moments are spins alone, and a site's is that within a sphere whose radius is about 0.4 of its atom's shortest bond.", "r²SCAN puts the magnetic metals Cr, Fe and Co too low in energy beside many of their compounds, so one that has been made can seem unstable, most of all where that element is among its competing phases.", "Plain r²SCAN's moments in the antiferromagnetic metals that we tested were about right where the measured ones are large, but 1 to 2 μB too high where those are about 2 μB or less. Plain r²SCAN also gives moments, small or large, to many metals that have no magnetic order."], "caution": "Some of these results are doubtful; see the notes after them.", "structure": {"cell": {"a": 10.535, "b": 4.028, "c": 7.853, "beta": 107.06}, "sites": [["Y", "2a", 0, 0, 0], ["Y", "4i", 0.3828, 0, 0.308], ["Co", "4i", 0.3079, 0, 0.6352], ["Si", "4i", 0.1072, 0, 0.4043], ["Si", "4i", 0.2813, 0, 0.9209]], "relaxed_in": "r²SCAN", "starting_structure": "a calculated one from the Alexandria database"}, "values": {"magnetic_order": "antiferromagnetic", "kind_of_order_is_decided_in_this_method": true, "net_moment_μB_per_formula_unit": 0.0, "site_moments_μB": {"Co": [0.82, -0.82]}, "list_of_orders": [{"order": "the ground state's order (spins opposed in half of the Co–Co pairs at 2.86 Å, all at 5.11 Å and all at 6.02 Å)", "energy_meV_per_magnetic_atom": -11.0}, {"order": "spins opposed in half of the Co–Co pairs at 2.86 Å, none at 5.11 Å and all at 6.02 Å (0.6 μB on Co)", "energy_meV_per_magnetic_atom": -7.4}, {"order": "spins opposed in half of the Co–Co pairs at 2.86 Å, all at 5.11 Å and none at 6.02 Å (0.6 μB on Co)", "energy_meV_per_magnetic_atom": -4.9}, {"order": "spins opposed in half of the Co–Co pairs at 2.86 Å, none at 5.11 Å and none at 6.02 Å (0.5 μB on Co)", "energy_meV_per_magnetic_atom": -4.2}, {"order": "no moments", "energy_meV_per_magnetic_atom": 0}]}, "ground_state": {"method": "r²SCAN", "program": "dft", "energy_above_hull_meV_per_atom": 76}, "notes_on_the_results": {"notes": ["By their coarse meshes of k-points, the list's energies can be several meV off.", "Spins are opposed in half of the Co–Co pairs at 2.92 Å and in all at 4.03 Å. The spins form (110) layers 1.4 to 2.3 Å apart, two up and two down.", "This is the lowest state found from 14 collinear starts. The list's distances and energies, per Co, are from rougher runs with fewer k-points, on the structure relaxed from parallel spins. With the two compared states relaxed and with the full k-points, this state lies 16.8 meV per Co below the state without moments."]}}